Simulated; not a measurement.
{"formula": "Ba5Ag4Zn", "space_group": "P4/mmm", "property": "plasma frequency and Fermi velocity", "method": {"name": "r²SCAN", "program": "The DFT code and BoltzTraP2 26.3.1", "known_error": "In our tests on 28 metals, its plasma frequencies missed the measured ones by 13% in the median and were mostly too high, most of all in the magnets Fe and FeSn, at 1.7 and 2.6 times the measured."}, "notes": ["BoltzTraP2 interpolated the bands from 1056 irreducible k-points. The sums over the Fermi surface are at 300 K, without spin–orbit coupling. The plasma frequency is Drude's, unscreened. All electrons are taken to have one mean free path λ, which isn't calculated. Correlations that make electrons heavier are left out."], "structure": {"cell": {"a": 4.08, "c": 20.395}, "sites": [["Ba", "1a", 0, 0, 0], ["Ba", "2g", 0, 0, 0.2001], ["Ba", "2g", 0, 0, 0.4014], ["Ag", "2h", 0.5, 0.5, 0.1003], ["Ag", "2h", 0.5, 0.5, 0.3], ["Zn", "1d", 0.5, 0.5, 0.5]], "relaxed_in": "r²SCAN", "starting_structure": "a calculated one from the Alexandria database"}, "values": {"plasma_frequency_eV": 3.7, "rms_fermi_velocity_1e5_m_per_s": 4.42, "resistivity_times_mean_free_path_1e-16_ohm_m2": 17.3, "lowest_plasma_frequency_eV": 3.61, "highest_plasma_frequency_eV": 3.87, "resistivity_times_mean_free_path_along_best_axis_1e-16_ohm_m2": 16.2, "resistivity_times_mean_free_path_along_worst_axis_1e-16_ohm_m2": 19.9}, "ground_state": {"method": "r²SCAN", "program": "dft", "energy_above_hull_meV_per_atom": 40, "magnetic_order": "none"}, "notes_on_the_results": {"notes": ["The plasma frequency is 3.61 eV in the ab plane and 3.87 along c, with a root mean square of 3.70. On their own k-mesh, these sums have 0.91 states per eV and atom at the Fermi level.", "The resistivity times λ is 16.2 × 10⁻¹⁶ Ω m² in the ab plane and 19.9 along c, with a harmonic mean of 17.3."]}, "run_times": {"this_property": ["r²SCAN single point with band energies (10 atoms, 128 k-points, bands at 40 k-points): 25 s on 4 vCPUs (AMD EPYC).", "r²SCAN single point with band energies, 8 runs (10 atoms, 128 k-points): from 9 s (bands at 84 k-points) to 37 s (bands at 320 k-points) on 16 vCPUs, summing to 3.2 min.", "BoltzTraP2, band interpolation and Boltzmann transport, 5 runs (10 atoms, 9 bands): from 4 s (40 irreducible k-points) to 11 s (1,056 irreducible k-points) on 4 vCPUs (AMD EPYC), summing to 32 s.", "Together these used 55 vCPU-minutes."]}}